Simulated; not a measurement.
{"material": "amorphous Be₀.₅Hf₀.₅O₁.₂₉N₀.₁₄ on 4H-SiC", "family": "amorphous insulators on GaN and silicon carbide", "design": {"channel": "4H-SiC", "host": "Be", "guest": "Hf", "share": 0.5, "nitrogen": 0.1}, "what": "one periodic stack of amorphous Be₀.₅Hf₀.₅O₁.₂₉N₀.₁₄ and 4H-SiC(0001), with two interfaces", "formula": "Be23Hf23C120H24N8O69Si120", "method": "Quenched from the melt with the learned potential PET-MAD, and partly relaxed in r²SCAN with the channel's inner planes held. The barriers use this stack's line-up, HSE06 edges for the channel, and dielectric-dependent PBE0 edges for the vibrating glass. The channel is two mirrored halves, whose backs are capped with hydrogen and face each other across a gap.", "check_against_measurements": {"summary": "Barriers for holes were compared with 18 photoemission values from three groups, mostly of simple oxides on GaN. A change of insulator within one group's values was 0.63 eV off, against 1.03 eV for predicting no change, but among the metal oxides alone it was hardly better than predicting no change. Barriers for electrons failed the same check (1.6 eV off, no better than no change), and oxynitrides, the interface's own dipole and the other properties are unchecked.", "properties": {"barrier for holes": {"bar": "missed, with an error in a change of 0.63 eV, where 0.5 was allowed and predicting no change gives 1.03", "least_change_taken_as_resolved": "0.65 eV"}}, "failed": {"barrier for electrons": "an error in a change of 1.63 eV, against a bar of 0.50 and 1.60 for predicting no change"}}, "known_limit": "Against 12 measured cases on GaN and SiC, ten of this method's conduction edges were within about 0.8 eV, as often high as low. MgO's was about 3 eV too low, and that of an oxide of Al and Ti 1.5 eV too high. So a change in the barrier for electrons between insulators was no better than predicting none.", "caveats": ["By our own rule, a cell is partly crystallised if its cations' strongest Bragg peak is over half a perfect crystal's. Glassy ones have 0.15 to 0.4 of it, and some lie between.", "The hybrid's gaps of these glasses can miss those of real films by about 2 eV either way. Silica's is 9.9 eV against a measured 8.9 (Afanas'ev and Stesmans, 2000), and MgO's barriers on GaN are 2.3 eV for holes and 0.1 for electrons, against a measured 1.2 and 2.8 (Supardan and colleagues, 2019)."], "against_photoemission": "This very pair wasn't compared. In the check's Al₂Hf₂O₇ on 4H-SiC, the insulator's conduction edge over the channel's valence edge is 0.24 eV below one group's measured value, and the barrier for holes is 1.01 eV above one group's measured value. In the check's HfO₂ on 4H-SiC, the insulator's conduction edge over the channel's valence edge is 0.23 eV above one group's measured value, and the barrier for holes is 0.57 eV above one group's measured value. Nitrogen moves the valence edge, and this design may miss by another amount.", "quench_ps": 13.8, "partly_crystallised": false, "strongest_bragg_peak_of_the_cations": 0.215, "barriers_ev": {"electrons": 1.029, "holes": 1.58}, "r2scan_gap_at_one_k_point_ev": 2.907, "largest_force_left_ev_angstrom": 0.097, "structure_from_learned_potential": {"lattice_angstrom": [[9.228, 5.328, 0.0], [-9.228, 5.328, 0.0], [0.0, 0.0, 43.694]], "sites_fractional": [["Si", 0.9933, 0.5003, 0.6286], ["Si", 0.1631, 0.8293, 0.6264], ["Si", 0.0014, 0.9999, 0.6274], ["Si", 0.1612, 0.3283, 0.6274], ["Si", 0.3321, 0.6654, 0.6294], ["Si", 0.3337, 0.1663, 0.6273], ["Si", 0.4996, 0.5023, 0.626], ["Si", 0.6694, 0.8304, 0.6274], ["Si", 0.5, 0.9966, 0.6274], ["Si", 0.6664, 0.3386, 0.6276], ["Si", 0.8306, 0.6639, 0.6263], ["Si", 0.832, 0.1643, 0.6265], ["C", 0.1653, 0.664, 0.6137], ["C", 0.3333, 0.9981, 0.6134], ["C", 0.1667, 0.1654, 0.6129], ["C", 0.3288, 0.4977, 0.6137], ["C", 0.5005, 0.8305, 0.6137], ["C", 0.4986, 0.3329, 0.6127], ["C", 0.6666, 0.6662, 0.6117], ["C", 0.8346, 0.9993, 0.6127], ["C", 0.6656, 0.1678, 0.6142], ["C", 0.8307, 0.4997, 0.6118], ["C", 0.9979, 0.8327, 0.6129], ["C", 0.9973, 0.333, 0.6136], ["Si", 0.1664, 0.6658, 0.5701], ["Si", 0.3335, 0.9996, 0.5698], ["Si", 0.1667, 0.1666, 0.5696], ["Si", 0.3321, 0.4997, 0.57], ["Si", 0.4998, 0.8324, 0.5701], ["Si", 0.4999, 0.3332, 0.5695], ["Si", 0.6667, 0.6667, 0.5691], ["Si", 0.8337, 0.9997, 0.5695], ["Si", 0.6665, 0.1671, 0.57], ["Si", 0.8328, 0.4999, 0.5693], ["Si", 0.9994, 0.8333, 0.5695], ["Si", 0.9996, 0.3336, 0.5699], ["C", 0.1667, 0.5, 0.5553], ["C", 0.3333, 0.8333, 0.5553], ["C", 0.1667, 1.0, 0.5553], ["C", 0.3333, 0.3333, 0.5553], ["C", 0.5, 0.6667, 0.5553], ["C", 0.5, 0.1667, 0.5553], ["C", 0.6667, 0.5, 0.5553], ["C", 0.8333, 0.8333, 0.5553], ["C", 0.6667, 1.0, 0.5553], ["C", 0.8333, 0.3333, 0.5553], ["C", 0.0, 0.6667, 0.5553], ["C", 0.0, 0.1667, 0.5553], ["Si", 0.1667, 0.5, 0.5119], ["Si", 0.3333, 0.8333, 0.5119], ["Si", 0.1667, 1.0, 0.5119], ["Si", 0.3333, 0.3333, 0.5119], ["Si", 0.5, 0.6667, 0.5119], ["Si", 0.5, 0.1667, 0.5119], ["Si", 0.6667, 0.5, 0.5119], ["Si", 0.8333, 0.8333, 0.5119], ["Si", 0.6667, 1.0, 0.5119], ["Si", 0.8333, 0.3333, 0.5119], ["Si", 0.0, 0.6667, 0.5119], ["Si", 0.0, 0.1667, 0.5119], ["C", 0.1667, 0.6667, 0.4975], ["C", 0.3333, 0.0, 0.4975], ["C", 0.1667, 0.1667, 0.4975], ["C", 0.3333, 0.5, 0.4975], ["C", 0.5, 0.8333, 0.4975], ["C", 0.5, 0.3333, 0.4975], ["C", 0.6667, 0.6667, 0.4975], ["C", 0.8333, 0.0, 0.4975], ["C", 0.6667, 0.1667, 0.4975], ["C", 0.8333, 0.5, 0.4975], ["C", 0.0, 0.8333, 0.4975], ["C", 0.0, 0.3333, 0.4975], ["Si", 0.1667, 0.6667, 0.4543], ["Si", 0.3333, 0.0, 0.4543], ["Si", 0.1667, 0.1667, 0.4543], ["Si", 0.3333, 0.5, 0.4543], ["Si", 0.5, 0.8333, 0.4543], ["Si", 0.5, 0.3333, 0.4543], ["Si", 0.6667, 0.6667, 0.4543], ["Si", 0.8333, 0.0, 0.4543], ["Si", 0.6667, 0.1667, 0.4543], ["Si", 0.8333, 0.5, 0.4543], ["Si", 0.0, 0.8333, 0.4543], ["Si", 0.0, 0.3333, 0.4543], ["C", 1.0, 0.5, 0.44], ["C", 0.1667, 0.8333, 0.44], ["C", 0.0, 0.0, 0.44], ["C", 0.1667, 0.3333, 0.44], ["C", 0.3333, 0.6667, 0.44], ["C", 0.3333, 0.1667, 0.44], ["C", 0.5, 0.5, 0.44], ["C", 0.6667, 0.8333, 0.44], ["C", 0.5, 1.0, 0.44], ["C", 0.6667, 0.3333, 0.44], ["C", 0.8333, 0.6667, 0.44], ["C", 0.8333, 0.1667, 0.44], ["Si", 1.0, 0.5, 0.3967], ["Si", 0.1667, 0.8333, 0.3967], ["Si", 0.0, 0.0, 0.3967], ["Si", 0.1667, 0.3333, 0.3967], ["Si", 0.3333, 0.6667, 0.3967], ["Si", 0.3333, 0.1667, 0.3967], ["Si", 0.5, 0.5, 0.3967], ["Si", 0.6667, 0.8333, 0.3967], ["Si", 0.5, 1.0, 0.3967], ["Si", 0.6667, 0.3333, 0.3967], ["Si", 0.8333, 0.6667, 0.3967], ["Si", 0.8333, 0.1667, 0.3967], ["C", 0.1667, 0.6667, 0.3823], ["C", 0.3333, 0.0, 0.3823], ["C", 0.1667, 0.1667, 0.3823], ["C", 0.3333, 0.5, 0.3823], ["C", 0.5, 0.8333, 0.3823], ["C", 0.5, 0.3333, 0.3823], ["C", 0.6667, 0.6667, 0.3823], ["C", 0.8333, 0.0, 0.3823], ["C", 0.6667, 0.1667, 0.3823], ["C", 0.8333, 0.5, 0.3823], ["C", 0.0, 0.8333, 0.3823], ["C", 0.0, 0.3333, 0.3823], ["H", 0.1667, 0.6667, 0.3578], ["H", 0.3333, 0.0, 0.3578], ["H", 0.1667, 0.1667, 0.3578], ["H", 0.3333, 0.5, 0.3578], ["H", 0.5, 0.8333, 0.3578], ["H", 0.5, 0.3333, 0.3578], ["H", 0.6667, 0.6667, 0.3578], ["H", 0.8333, 0.0, 0.3578], ["H", 0.6667, 0.1667, 0.3578], ["H", 0.8333, 0.5, 0.3578], ["H", 0.0, 0.8333, 0.3578], ["H", 0.0, 0.3333, 0.3578], ["Si", 0.9984, 0.5091, 0.9989], ["Si", 0.1711, 0.8386, 0.9995], ["Si", 0.0081, 0.0126, 0.9997], ["Si", 0.1739, 0.3414, 0.9994], ["Si", 0.3331, 0.6705, 1.0], ["Si", 0.3404, 0.1745, 0.0009], ["Si", 0.5032, 0.51, 0.0003], ["Si", 0.6708, 0.8358, 0.9988], ["Si", 0.5018, 0.0011, 0.998], ["Si", 0.6683, 0.3402, 0.0022], ["Si", 0.8348, 0.6733, 0.0014], ["Si", 0.8284, 0.165, 0.9993], ["C", 0.1682, 0.6716, 0.0143], ["C", 0.3372, 0.0044, 0.0134], ["C", 0.1728, 0.1748, 0.015], ["C", 0.3351, 0.5063, 0.0146], ["C", 0.503, 0.8359, 0.0132], ["C", 0.5019, 0.3416, 0.0149], ["C", 0.6693, 0.6726, 0.0149], ["C", 0.8364, 0.0026, 0.0138], ["C", 0.6653, 0.1689, 0.0147], ["C", 0.8346, 0.5066, 0.0154], ["C", 0.005, 0.841, 0.0133], ["C", 0.0005, 0.3374, 0.0112], ["Si", 0.1669, 0.6675, 0.0575], ["Si", 0.3342, 0.0005, 0.0573], ["Si", 0.1676, 0.1681, 0.0579], ["Si", 0.3334, 0.5009, 0.0577], ["Si", 0.5007, 0.8339, 0.0571], ["Si", 0.5, 0.3348, 0.0579], ["Si", 0.6669, 0.6677, 0.0579], ["Si", 0.8336, 0.0001, 0.0573], ["Si", 0.6659, 0.1662, 0.0576], ["Si", 0.8337, 0.5011, 0.0581], ["Si", 0.0012, 0.8349, 0.0574], ["Si", 0.9999, 0.334, 0.0565], ["C", 0.1667, 0.5, 0.0719], ["C", 0.3333, 0.8333, 0.0719], ["C", 0.1667, 1.0, 0.0719], ["C", 0.3333, 0.3333, 0.0719], ["C", 0.5, 0.6667, 0.0719], ["C", 0.5, 0.1667, 0.0719], ["C", 0.6667, 0.5, 0.0719], ["C", 0.8333, 0.8333, 0.0719], ["C", 0.6667, 1.0, 0.0719], ["C", 0.8333, 0.3333, 0.0719], ["C", 0.0, 0.6667, 0.0719], ["C", 0.0, 0.1667, 0.0719], ["Si", 0.1667, 0.5, 0.1153], ["Si", 0.3333, 0.8333, 0.1153], ["Si", 0.1667, 1.0, 0.1153], ["Si", 0.3333, 0.3333, 0.1153], ["Si", 0.5, 0.6667, 0.1153], ["Si", 0.5, 0.1667, 0.1153], ["Si", 0.6667, 0.5, 0.1153], ["Si", 0.8333, 0.8333, 0.1153], ["Si", 0.6667, 1.0, 0.1153], ["Si", 0.8333, 0.3333, 0.1153], ["Si", 0.0, 0.6667, 0.1153], ["Si", 0.0, 0.1667, 0.1153], ["C", 0.1667, 0.6667, 0.1297], ["C", 0.3333, 0.0, 0.1297], ["C", 0.1667, 0.1667, 0.1297], ["C", 0.3333, 0.5, 0.1297], ["C", 0.5, 0.8333, 0.1297], ["C", 0.5, 0.3333, 0.1297], ["C", 0.6667, 0.6667, 0.1297], ["C", 0.8333, 0.0, 0.1297], ["C", 0.6667, 0.1667, 0.1297], ["C", 0.8333, 0.5, 0.1297], ["C", 0.0, 0.8333, 0.1297], ["C", 0.0, 0.3333, 0.1297], ["Si", 0.1667, 0.6667, 0.1729], ["Si", 0.3333, 0.0, 0.1729], ["Si", 0.1667, 0.1667, 0.1729], ["Si", 0.3333, 0.5, 0.1729], ["Si", 0.5, 0.8333, 0.1729], ["Si", 0.5, 0.3333, 0.1729], ["Si", 0.6667, 0.6667, 0.1729], ["Si", 0.8333, 0.0, 0.1729], ["Si", 0.6667, 0.1667, 0.1729], ["Si", 0.8333, 0.5, 0.1729], ["Si", 0.0, 0.8333, 0.1729], ["Si", 0.0, 0.3333, 0.1729], ["C", 1.0, 0.5, 0.1872], ["C", 0.1667, 0.8333, 0.1872], ["C", 0.0, 0.0, 0.1872], ["C", 0.1667, 0.3333, 0.1872], ["C", 0.3333, 0.6667, 0.1872], ["C", 0.3333, 0.1667, 0.1872], ["C", 0.5, 0.5, 0.1872], ["C", 0.6667, 0.8333, 0.1872], ["C", 0.5, 1.0, 0.1872], ["C", 0.6667, 0.3333, 0.1872], ["C", 0.8333, 0.6667, 0.1872], ["C", 0.8333, 0.1667, 0.1872], ["Si", 1.0, 0.5, 0.2305], ["Si", 0.1667, 0.8333, 0.2305], ["Si", 0.0, 0.0, 0.2305], ["Si", 0.1667, 0.3333, 0.2305], ["Si", 0.3333, 0.6667, 0.2305], ["Si", 0.3333, 0.1667, 0.2305], ["Si", 0.5, 0.5, 0.2305], ["Si", 0.6667, 0.8333, 0.2305], ["Si", 0.5, 1.0, 0.2305], ["Si", 0.6667, 0.3333, 0.2305], ["Si", 0.8333, 0.6667, 0.2305], ["Si", 0.8333, 0.1667, 0.2305], ["C", 0.1667, 0.6667, 0.2449], ["C", 0.3333, 0.0, 0.2449], ["C", 0.1667, 0.1667, 0.2449], ["C", 0.3333, 0.5, 0.2449], ["C", 0.5, 0.8333, 0.2449], ["C", 0.5, 0.3333, 0.2449], ["C", 0.6667, 0.6667, 0.2449], ["C", 0.8333, 0.0, 0.2449], ["C", 0.6667, 0.1667, 0.2449], ["C", 0.8333, 0.5, 0.2449], ["C", 0.0, 0.8333, 0.2449], ["C", 0.0, 0.3333, 0.2449], ["H", 0.1667, 0.6667, 0.2694], ["H", 0.3333, 0.0, 0.2694], ["H", 0.1667, 0.1667, 0.2694], ["H", 0.3333, 0.5, 0.2694], ["H", 0.5, 0.8333, 0.2694], ["H", 0.5, 0.3333, 0.2694], ["H", 0.6667, 0.6667, 0.2694], ["H", 0.8333, 0.0, 0.2694], ["H", 0.6667, 0.1667, 0.2694], ["H", 0.8333, 0.5, 0.2694], ["H", 0.0, 0.8333, 0.2694], ["H", 0.0, 0.3333, 0.2694], ["N", 0.3357, 0.1668, 0.6673], ["Hf", 0.6689, 0.3207, 0.7555], ["N", 0.8152, 0.5862, 0.9046], ["O", 0.734, 0.4215, 0.8555], ["O", 0.6005, 0.5219, 0.7559], ["O", 0.4094, 0.1585, 0.8496], ["N", 0.4095, 0.7286, 0.9023], ["O", 0.6696, 0.3637, 0.6657], ["O", 0.1402, 0.0518, 0.7309], ["O", 0.2888, 0.9542, 0.8984], ["O", 0.305, 0.9098, 0.7183], ["O", 0.2015, 0.8521, 0.8253], ["O", 0.8184, 0.5046, 0.7175], ["Be", 0.6767, 0.9767, 0.9468], ["Hf", 0.2408, 0.6094, 0.8681], ["Hf", 0.8336, 0.6646, 0.7493], ["O", 0.3573, 0.8141, 0.7783], ["Hf", 0.2244, 0.0589, 0.8259], ["Be", 0.4351, 0.99, 0.7719], ["O", 0.0014, 0.1815, 0.8205], ["O", 0.2052, 0.3449, 0.9616], ["Hf", 0.6865, 0.6661, 0.9282], ["O", 0.84, 0.3087, 0.9175], ["O", 0.5164, 0.9899, 0.6653], ["Be", 0.852, 0.1643, 0.8352], ["Hf", 0.4918, 0.4532, 0.798], ["Be", 0.3643, 0.6772, 0.761], ["O", 0.3374, 0.1833, 0.9632], ["O", 0.823, 0.6577, 0.6643], ["O", 0.9493, 0.0924, 0.9047], ["O", 0.6317, 0.9815, 0.7122], ["Be", 0.6717, 0.047, 0.68], ["Be", 0.9538, 0.2533, 0.7343], ["Hf", 0.6216, 0.2329, 0.835], ["O", 0.2112, 0.4382, 0.8414], ["Be", 0.9581, 0.1226, 0.6797], ["O", 0.38, 0.4412, 0.716], ["O", 0.0847, 0.2539, 0.7563], ["Hf", 0.7413, 0.6323, 0.8616], ["O", 0.0369, 0.3969, 0.7151], ["Be", 0.3612, 0.1766, 0.9274], ["O", 0.6894, 0.8273, 0.6646], ["Hf", 0.4862, 0.3456, 0.6897], ["O", 0.0391, 0.0528, 0.9629], ["Be", 0.1604, 0.9976, 0.8937], ["O", 0.3929, 0.7673, 0.8409], ["O", 0.908, 0.7514, 0.8344], ["Hf", 0.3486, 0.5272, 0.9299], ["Be", 0.3163, 0.8065, 0.8148], ["O", 0.7901, 0.131, 0.963], ["Hf", 0.8832, 0.9458, 0.8094], ["O", 0.7904, 0.7948, 0.7754], ["Be", 0.1773, 0.0296, 0.7636], ["Hf", 0.5902, 0.8839, 0.8729], ["O", 0.2108, 0.1548, 0.9163], ["Hf", 0.7339, 0.9031, 0.7379], ["O", 0.116, 0.6405, 0.9067], ["O", 0.5177, 0.7321, 0.7374], ["O", 0.0591, 0.7406, 0.7491], ["O", 0.9887, 0.5374, 0.9629], ["Be", 0.8337, 0.5062, 0.6803], ["Hf", 0.3335, 0.8339, 0.9302], ["O", 0.3718, 0.5334, 0.7755], ["O", 0.4956, 0.2001, 0.9096], ["Hf", 0.4184, 0.8184, 0.7027], ["Be", 0.7711, 0.7567, 0.68], ["O", 0.6777, 0.8373, 0.9601], ["Be", 0.0281, 0.0363, 0.9274], ["O", 0.5588, 0.0582, 0.8644], ["O", 0.1752, 0.835, 0.961], ["O", 0.5082, 0.5245, 0.9071], ["O", 0.299, 0.0047, 0.7722], ["O", 0.1052, 0.5084, 0.7852], ["Be", 0.7507, 0.1448, 0.7791], ["O", 0.8413, 0.512, 0.7748], ["O", 0.1367, 0.3088, 0.6655], ["Hf", 0.2315, 0.4793, 0.6957], ["O", 0.804, 0.7835, 0.7148], ["Be", 0.0469, 0.7294, 0.8354], ["N", 0.3304, 0.6646, 0.6691], ["O", 0.2982, 0.277, 0.8061], ["N", 0.5037, 0.9883, 0.9579], ["O", 0.5729, 0.3165, 0.7975], ["Hf", 0.902, 0.4515, 0.8823], ["Be", 0.8456, 0.1664, 0.9013], ["Hf", 0.6467, 0.1983, 0.9361], ["O", 0.9661, 0.5021, 0.6647], ["O", 0.01, 0.0124, 0.666], ["O", 0.2561, 0.6395, 0.7308], ["O", 0.154, 0.8336, 0.6636], ["Be", 0.1973, 0.1953, 0.9523], ["O", 0.5888, 0.1038, 0.7696], ["Be", 0.9136, 0.9339, 0.8876], ["O", 0.0518, 0.597, 0.8507], ["Hf", 0.1577, 0.3612, 0.7961], ["O", 0.8333, 0.6866, 0.9637], ["O", 0.5745, 0.571, 0.8339], ["Hf", 0.0892, 0.2451, 0.8686], ["Hf", 0.1991, 0.9912, 0.6917], ["O", 0.3233, 0.6654, 0.9617], ["O", 0.826, 0.1403, 0.6648], ["O", 0.7538, 0.9734, 0.8399], ["Be", 0.2283, 0.8468, 0.7525], ["O", 0.1952, 0.4269, 0.8982], ["N", 0.7351, 0.7961, 0.8877], ["Hf", 0.9893, 0.6851, 0.9338], ["O", 0.5093, 0.5368, 0.9632], ["O", 0.6633, 0.3427, 0.9653], ["Be", 0.432, 0.083, 0.8806], ["O", 0.0093, 0.8907, 0.9124], ["Hf", 0.0158, 0.5228, 0.7479], ["Be", 0.0601, 0.1326, 0.7355], ["O", 0.9244, 0.1003, 0.716], ["O", 0.8409, 0.2801, 0.7529], ["O", 0.0762, 0.0065, 0.7903], ["N", 0.0886, 0.0389, 0.8599], ["O", 0.5033, 0.5081, 0.6629], ["O", 0.7675, 0.2078, 0.8125], ["N", 0.9041, 0.259, 0.8673], ["Be", 0.4746, 0.554, 0.7423], ["O", 0.6809, 0.0234, 0.9112], ["O", 0.5144, 0.2547, 0.7256], ["O", 0.7967, 0.0253, 0.7757]]}, "structure_after_r2scan": {"lattice_angstrom": [[9.228, 5.328, 0.0], [-9.228, 5.328, 0.0], [0.0, 0.0, 43.694]], "sites_fractional": [["Si", 0.9928, 0.4978, 0.6287], ["Si", 0.1621, 0.8284, 0.6259], ["Si", 0.0001, 0.9986, 0.6267], ["Si", 0.1644, 0.3302, 0.6267], ["Si", 0.331, 0.6629, 0.6296], ["Si", 0.3328, 0.1652, 0.627], ["Si", 0.5007, 0.5015, 0.6263], ["Si", 0.6693, 0.8286, 0.627], ["Si", 0.4976, 0.9941, 0.6274], ["Si", 0.6652, 0.3353, 0.6272], ["Si", 0.8301, 0.6616, 0.6261], ["Si", 0.8301, 0.1611, 0.6271], ["C", 0.1643, 0.6624, 0.6137], ["C", 0.3325, 0.9969, 0.6132], ["C", 0.1659, 0.1642, 0.6127], ["C", 0.3314, 0.4982, 0.6132], ["C", 0.4999, 0.8291, 0.6138], ["C", 0.4982, 0.3317, 0.6126], ["C", 0.6665, 0.6647, 0.6115], ["C", 0.8337, 0.9982, 0.6125], ["C", 0.6645, 0.1651, 0.6142], ["C", 0.8305, 0.4974, 0.6118], ["C", 0.9967, 0.8311, 0.6126], ["C", 0.9962, 0.3306, 0.614], ["Si", 0.1663, 0.6654, 0.5702], ["Si", 0.3335, 0.9995, 0.5697], ["Si", 0.1666, 0.1662, 0.5695], ["Si", 0.333, 0.5001, 0.5699], ["Si", 0.4996, 0.8319, 0.5702], ["Si", 0.4997, 0.333, 0.5695], ["Si", 0.6666, 0.6663, 0.5691], ["Si", 0.8337, 0.9996, 0.5694], ["Si", 0.6664, 0.1667, 0.57], ["Si", 0.8328, 0.4996, 0.5693], ["Si", 0.9989, 0.8329, 0.5694], ["Si", 0.999, 0.333, 0.5701], ["C", 0.1667, 0.5, 0.5553], ["C", 0.3333, 0.8333, 0.5553], ["C", 0.1667, 1.0, 0.5553], ["C", 0.3333, 0.3333, 0.5553], ["C", 0.5, 0.6667, 0.5553], ["C", 0.5, 0.1667, 0.5553], ["C", 0.6667, 0.5, 0.5553], ["C", 0.8333, 0.8333, 0.5553], ["C", 0.6667, 1.0, 0.5553], ["C", 0.8333, 0.3333, 0.5553], ["C", 0.0, 0.6667, 0.5553], ["C", 0.0, 0.1667, 0.5553], ["Si", 0.1667, 0.5, 0.5119], ["Si", 0.3333, 0.8333, 0.5119], ["Si", 0.1667, 1.0, 0.5119], ["Si", 0.3333, 0.3333, 0.5119], ["Si", 0.5, 0.6667, 0.5119], ["Si", 0.5, 0.1667, 0.5119], ["Si", 0.6667, 0.5, 0.5119], ["Si", 0.8333, 0.8333, 0.5119], ["Si", 0.6667, 1.0, 0.5119], ["Si", 0.8333, 0.3333, 0.5119], ["Si", 0.0, 0.6667, 0.5119], ["Si", 0.0, 0.1667, 0.5119], ["C", 0.1667, 0.6667, 0.4975], ["C", 0.3333, 0.0, 0.4975], ["C", 0.1667, 0.1667, 0.4975], ["C", 0.3333, 0.5, 0.4975], ["C", 0.5, 0.8333, 0.4975], ["C", 0.5, 0.3333, 0.4975], ["C", 0.6667, 0.6667, 0.4975], ["C", 0.8333, 0.0, 0.4975], ["C", 0.6667, 0.1667, 0.4975], ["C", 0.8333, 0.5, 0.4975], ["C", 0.0, 0.8333, 0.4975], ["C", 0.0, 0.3333, 0.4975], ["Si", 0.1667, 0.6667, 0.4543], ["Si", 0.3333, 0.0, 0.4543], ["Si", 0.1667, 0.1667, 0.4543], ["Si", 0.3333, 0.5, 0.4543], ["Si", 0.5, 0.8333, 0.4543], ["Si", 0.5, 0.3333, 0.4543], ["Si", 0.6667, 0.6667, 0.4543], ["Si", 0.8333, 0.0, 0.4543], ["Si", 0.6667, 0.1667, 0.4543], ["Si", 0.8333, 0.5, 0.4543], ["Si", 0.0, 0.8333, 0.4543], ["Si", 0.0, 0.3333, 0.4543], ["C", 1.0, 0.5, 0.44], ["C", 0.1667, 0.8333, 0.44], ["C", 0.0, 0.0, 0.44], ["C", 0.1667, 0.3333, 0.44], ["C", 0.3333, 0.6667, 0.44], ["C", 0.3333, 0.1667, 0.44], ["C", 0.5, 0.5, 0.44], ["C", 0.6667, 0.8333, 0.44], ["C", 0.5, 1.0, 0.44], ["C", 0.6667, 0.3333, 0.44], ["C", 0.8333, 0.6667, 0.44], ["C", 0.8333, 0.1667, 0.44], ["Si", 1.0, 0.5, 0.3967], ["Si", 0.1667, 0.8333, 0.3967], ["Si", 0.0, 0.0, 0.3967], ["Si", 0.1667, 0.3333, 0.3967], ["Si", 0.3333, 0.6667, 0.3967], ["Si", 0.3333, 0.1667, 0.3967], ["Si", 0.5, 0.5, 0.3967], ["Si", 0.6667, 0.8333, 0.3967], ["Si", 0.5, 1.0, 0.3967], ["Si", 0.6667, 0.3333, 0.3967], ["Si", 0.8333, 0.6667, 0.3967], ["Si", 0.8333, 0.1667, 0.3967], ["C", 0.1667, 0.6667, 0.3823], ["C", 0.3333, 0.0, 0.3823], ["C", 0.1667, 0.1667, 0.3823], ["C", 0.3333, 0.5, 0.3823], ["C", 0.5, 0.8333, 0.3823], ["C", 0.5, 0.3333, 0.3823], ["C", 0.6667, 0.6667, 0.3823], ["C", 0.8333, 0.0, 0.3823], ["C", 0.6667, 0.1667, 0.3823], ["C", 0.8333, 0.5, 0.3823], ["C", 0.0, 0.8333, 0.3823], ["C", 0.0, 0.3333, 0.3823], ["H", 0.1667, 0.6667, 0.3578], ["H", 0.3333, 0.0, 0.3578], ["H", 0.1667, 0.1667, 0.3578], ["H", 0.3333, 0.5, 0.3578], ["H", 0.5, 0.8333, 0.3578], ["H", 0.5, 0.3333, 0.3578], ["H", 0.6667, 0.6667, 0.3578], ["H", 0.8333, 0.0, 0.3578], ["H", 0.6667, 0.1667, 0.3578], ["H", 0.8333, 0.5, 0.3578], ["H", 0.0, 0.8333, 0.3578], ["H", 0.0, 0.3333, 0.3578], ["Si", 0.9973, 0.5045, 0.9993], ["Si", 0.1689, 0.8342, 0.9996], ["Si", 0.006, 0.0081, 0.0001], ["Si", 0.1719, 0.3373, 0.9996], ["Si", 0.3313, 0.6662, 0.0004], ["Si", 0.3386, 0.171, 0.001], ["Si", 0.5019, 0.5063, 0.0005], ["Si", 0.6697, 0.8321, 0.999], ["Si", 0.5002, 0.9971, 0.9984], ["Si", 0.6668, 0.3368, 0.002], ["Si", 0.8331, 0.6688, 0.0015], ["Si", 0.8273, 0.1615, 0.9994], ["C", 0.1668, 0.6681, 0.0146], ["C", 0.3352, 0.0011, 0.0134], ["C", 0.1712, 0.1712, 0.0151], ["C", 0.3338, 0.5026, 0.0147], ["C", 0.5018, 0.8323, 0.0135], ["C", 0.5008, 0.3382, 0.0149], ["C", 0.6684, 0.6691, 0.015], ["C", 0.8352, 0.9997, 0.014], ["C", 0.6647, 0.1665, 0.0147], ["C", 0.8331, 0.5027, 0.0155], ["C", 0.0031, 0.8374, 0.0133], ["C", 0.9993, 0.3337, 0.0114], ["Si", 0.1666, 0.6669, 0.0575], ["Si", 0.3338, 0.9999, 0.0572], ["Si", 0.1675, 0.1676, 0.0579], ["Si", 0.3332, 0.5003, 0.0577], ["Si", 0.5005, 0.8332, 0.0571], ["Si", 0.4998, 0.3344, 0.0579], ["Si", 0.6668, 0.6672, 0.0579], ["Si", 0.8335, 0.9996, 0.0573], ["Si", 0.6658, 0.166, 0.0575], ["Si", 0.8333, 0.5004, 0.058], ["Si", 0.0008, 0.8342, 0.0573], ["Si", 0.9997, 0.3332, 0.0565], ["C", 0.1667, 0.5, 0.0719], ["C", 0.3333, 0.8333, 0.0719], ["C", 0.1667, 1.0, 0.0719], ["C", 0.3333, 0.3333, 0.0719], ["C", 0.5, 0.6667, 0.0719], ["C", 0.5, 0.1667, 0.0719], ["C", 0.6667, 0.5, 0.0719], ["C", 0.8333, 0.8333, 0.0719], ["C", 0.6667, 1.0, 0.0719], ["C", 0.8333, 0.3333, 0.0719], ["C", 0.0, 0.6667, 0.0719], ["C", 0.0, 0.1667, 0.0719], ["Si", 0.1667, 0.5, 0.1153], ["Si", 0.3333, 0.8333, 0.1153], ["Si", 0.1667, 1.0, 0.1153], ["Si", 0.3333, 0.3333, 0.1153], ["Si", 0.5, 0.6667, 0.1153], ["Si", 0.5, 0.1667, 0.1153], ["Si", 0.6667, 0.5, 0.1153], ["Si", 0.8333, 0.8333, 0.1153], ["Si", 0.6667, 1.0, 0.1153], ["Si", 0.8333, 0.3333, 0.1153], ["Si", 0.0, 0.6667, 0.1153], ["Si", 0.0, 0.1667, 0.1153], ["C", 0.1667, 0.6667, 0.1297], ["C", 0.3333, 0.0, 0.1297], ["C", 0.1667, 0.1667, 0.1297], ["C", 0.3333, 0.5, 0.1297], ["C", 0.5, 0.8333, 0.1297], ["C", 0.5, 0.3333, 0.1297], ["C", 0.6667, 0.6667, 0.1297], ["C", 0.8333, 0.0, 0.1297], ["C", 0.6667, 0.1667, 0.1297], ["C", 0.8333, 0.5, 0.1297], ["C", 0.0, 0.8333, 0.1297], ["C", 0.0, 0.3333, 0.1297], ["Si", 0.1667, 0.6667, 0.1729], ["Si", 0.3333, 0.0, 0.1729], ["Si", 0.1667, 0.1667, 0.1729], ["Si", 0.3333, 0.5, 0.1729], ["Si", 0.5, 0.8333, 0.1729], ["Si", 0.5, 0.3333, 0.1729], ["Si", 0.6667, 0.6667, 0.1729], ["Si", 0.8333, 0.0, 0.1729], ["Si", 0.6667, 0.1667, 0.1729], ["Si", 0.8333, 0.5, 0.1729], ["Si", 0.0, 0.8333, 0.1729], ["Si", 0.0, 0.3333, 0.1729], ["C", 1.0, 0.5, 0.1872], ["C", 0.1667, 0.8333, 0.1872], ["C", 0.0, 0.0, 0.1872], ["C", 0.1667, 0.3333, 0.1872], ["C", 0.3333, 0.6667, 0.1872], ["C", 0.3333, 0.1667, 0.1872], ["C", 0.5, 0.5, 0.1872], ["C", 0.6667, 0.8333, 0.1872], ["C", 0.5, 1.0, 0.1872], ["C", 0.6667, 0.3333, 0.1872], ["C", 0.8333, 0.6667, 0.1872], ["C", 0.8333, 0.1667, 0.1872], ["Si", 1.0, 0.5, 0.2305], ["Si", 0.1667, 0.8333, 0.2305], ["Si", 0.0, 0.0, 0.2305], ["Si", 0.1667, 0.3333, 0.2305], ["Si", 0.3333, 0.6667, 0.2305], ["Si", 0.3333, 0.1667, 0.2305], ["Si", 0.5, 0.5, 0.2305], ["Si", 0.6667, 0.8333, 0.2305], ["Si", 0.5, 1.0, 0.2305], ["Si", 0.6667, 0.3333, 0.2305], ["Si", 0.8333, 0.6667, 0.2305], ["Si", 0.8333, 0.1667, 0.2305], ["C", 0.1667, 0.6667, 0.2449], ["C", 0.3333, 0.0, 0.2449], ["C", 0.1667, 0.1667, 0.2449], ["C", 0.3333, 0.5, 0.2449], ["C", 0.5, 0.8333, 0.2449], ["C", 0.5, 0.3333, 0.2449], ["C", 0.6667, 0.6667, 0.2449], ["C", 0.8333, 0.0, 0.2449], ["C", 0.6667, 0.1667, 0.2449], ["C", 0.8333, 0.5, 0.2449], ["C", 0.0, 0.8333, 0.2449], ["C", 0.0, 0.3333, 0.2449], ["H", 0.1667, 0.6667, 0.2694], ["H", 0.3333, 0.0, 0.2694], ["H", 0.1667, 0.1667, 0.2694], ["H", 0.3333, 0.5, 0.2694], ["H", 0.5, 0.8333, 0.2694], ["H", 0.5, 0.3333, 0.2694], ["H", 0.6667, 0.6667, 0.2694], ["H", 0.8333, 0.0, 0.2694], ["H", 0.6667, 0.1667, 0.2694], ["H", 0.8333, 0.5, 0.2694], ["H", 0.0, 0.8333, 0.2694], ["H", 0.0, 0.3333, 0.2694], ["N", 0.334, 0.1657, 0.667], ["Hf", 0.6525, 0.2984, 0.756], ["N", 0.8101, 0.5729, 0.9052], ["O", 0.7294, 0.4067, 0.8563], ["O", 0.5857, 0.5028, 0.7565], ["O", 0.4003, 0.1443, 0.8503], ["N", 0.4039, 0.7155, 0.9036], ["O", 0.6667, 0.3554, 0.6652], ["O", 0.1283, 0.0345, 0.7317], ["O", 0.2797, 0.9385, 0.8987], ["O", 0.2881, 0.8995, 0.7159], ["O", 0.2002, 0.837, 0.8264], ["O", 0.8048, 0.4876, 0.7166], ["Be", 0.6776, 0.9704, 0.9471], ["Hf", 0.2351, 0.5915, 0.8688], ["Hf", 0.8175, 0.644, 0.7487], ["O", 0.3682, 0.7976, 0.7825], ["Hf", 0.2135, 0.0387, 0.8273], ["Be", 0.4185, 0.9608, 0.7736], ["O", 0.9908, 0.1631, 0.8209], ["O", 0.2011, 0.3377, 0.9618], ["Hf", 0.6836, 0.6536, 0.9284], ["O", 0.8344, 0.296, 0.9175], ["O", 0.5075, 0.9855, 0.6654], ["Be", 0.843, 0.1482, 0.8359], ["Hf", 0.4796, 0.4343, 0.7986], ["Be", 0.3575, 0.6651, 0.7624], ["O", 0.335, 0.1793, 0.9633], ["O", 0.8194, 0.6496, 0.664], ["O", 0.9424, 0.0785, 0.9054], ["O", 0.6194, 0.9644, 0.7121], ["Be", 0.6574, 0.0408, 0.6809], ["Be", 0.9401, 0.2343, 0.7352], ["Hf", 0.6129, 0.2184, 0.836], ["O", 0.2039, 0.42, 0.8415], ["Be", 0.9081, 0.0644, 0.6812], ["O", 0.3711, 0.4298, 0.7158], ["O", 0.0651, 0.2289, 0.7571], ["Hf", 0.7352, 0.6162, 0.8619], ["O", 0.0277, 0.3785, 0.7163], ["Be", 0.3576, 0.1706, 0.9277], ["O", 0.6937, 0.826, 0.6641], ["Hf", 0.4853, 0.3413, 0.6898], ["O", 0.0367, 0.0467, 0.9632], ["Be", 0.153, 0.9817, 0.8947], ["O", 0.3909, 0.7493, 0.8429], ["O", 0.9041, 0.7313, 0.835], ["Hf", 0.3466, 0.5184, 0.9304], ["Be", 0.3174, 0.7907, 0.8166], ["O", 0.7868, 0.1249, 0.9632], ["Hf", 0.8716, 0.9311, 0.8093], ["O", 0.7835, 0.7798, 0.775], ["Be", 0.1686, 0.0174, 0.7648], ["Hf", 0.5838, 0.869, 0.8737], ["O", 0.2056, 0.1445, 0.9167], ["Hf", 0.7143, 0.8797, 0.7392], ["O", 0.1057, 0.6207, 0.9065], ["O", 0.5029, 0.7134, 0.7384], ["O", 0.0408, 0.7218, 0.7473], ["O", 0.9871, 0.5278, 0.9632], ["Be", 0.8283, 0.4951, 0.68], ["Hf", 0.3338, 0.8266, 0.9317], ["O", 0.3574, 0.5132, 0.7758], ["O", 0.4886, 0.1855, 0.9099], ["Hf", 0.405, 0.808, 0.7032], ["Be", 0.7466, 0.7296, 0.6796], ["O", 0.6772, 0.8319, 0.9605], ["Be", 0.022, 0.0243, 0.9281], ["O", 0.5481, 0.0409, 0.8649], ["O", 0.1726, 0.827, 0.9612], ["O", 0.5037, 0.5114, 0.9074], ["O", 0.2806, 0.9735, 0.7705], ["O", 0.0897, 0.4855, 0.785], ["Be", 0.7338, 0.1242, 0.7799], ["O", 0.8272, 0.4917, 0.7739], ["O", 0.1586, 0.3253, 0.664], ["Hf", 0.2229, 0.471, 0.6964], ["O", 0.7743, 0.7547, 0.7147], ["Be", 0.0442, 0.7124, 0.8357], ["N", 0.3267, 0.6589, 0.6693], ["O", 0.2863, 0.2551, 0.8056], ["N", 0.5008, 0.9816, 0.9585], ["O", 0.563, 0.2998, 0.7983], ["Hf", 0.8991, 0.4395, 0.8828], ["Be", 0.8395, 0.1532, 0.9016], ["Hf", 0.6431, 0.1897, 0.9366], ["O", 0.9655, 0.4964, 0.6651], ["O", 0.0058, 0.0075, 0.6658], ["O", 0.2456, 0.6342, 0.7317], ["O", 0.1513, 0.8345, 0.6629], ["Be", 0.1929, 0.1882, 0.9527], ["O", 0.5712, 0.0832, 0.7704], ["Be", 0.9098, 0.9203, 0.8878], ["O", 0.0493, 0.5797, 0.8503], ["Hf", 0.1458, 0.3415, 0.7965], ["O", 0.8315, 0.6775, 0.9637], ["O", 0.5701, 0.5556, 0.8334], ["Hf", 0.0828, 0.2301, 0.8696], ["Hf", 0.1889, 0.9911, 0.6901], ["O", 0.3196, 0.6588, 0.9623], ["O", 0.8133, 0.1261, 0.6654], ["O", 0.7474, 0.9592, 0.8408], ["Be", 0.2021, 0.84, 0.7468], ["O", 0.1938, 0.4122, 0.8986], ["N", 0.7318, 0.7825, 0.8877], ["Hf", 0.9869, 0.6738, 0.9341], ["O", 0.5072, 0.5318, 0.9634], ["O", 0.6597, 0.3361, 0.965], ["Be", 0.4229, 0.0675, 0.881], ["O", 0.0036, 0.8783, 0.9137], ["Hf", 0.0026, 0.5057, 0.7482], ["Be", 0.0416, 0.1085, 0.7362], ["O", 0.9039, 0.0719, 0.717], ["O", 0.8237, 0.2576, 0.7527], ["O", 0.0665, 0.9888, 0.7915], ["N", 0.079, 0.0199, 0.8612], ["O", 0.5133, 0.51, 0.6633], ["O", 0.7547, 0.1886, 0.8132], ["N", 0.8994, 0.2453, 0.8678], ["Be", 0.4597, 0.5347, 0.7434], ["O", 0.6756, 0.0123, 0.9117], ["O", 0.5026, 0.2397, 0.7252], ["O", 0.7796, 0.005, 0.7768]]}, "definitions": "The barrier for holes is the channel's valence edge less the insulator's, and that for electrons is the insulator's conduction edge less the channel's. By our own rule, the glass's valence edge passes over one filled level for every 20 anions, which in oxides usually puts it 0.2 to 0.7 eV under the highest, and with nitrogen can put it further. Its conduction edge passes over up to as many empty levels that are spread over fewer than ten atoms.", "run_times": ["r²SCAN and HSE06 on the channel's crystal (8 atoms): 8 s on 16 vCPUs (Intel Xeon).", "melt, quench and vibrations of the glass with PET-MAD, 6 runs (117 atoms): 2,008 to 2,180 s each on 4 vCPUs (AMD EPYC, Intel Xeon).", "r²SCAN relaxation of the glass in the DFT code, 6 runs (117 atoms): 238 to 533 s each on 16 vCPUs (Intel Xeon).", "levels of the glass in the DFT code, once with HSE06 and twice with dielectric-dependent PBE0, 6 runs (117 atoms): 568 to 757 s each on 16 vCPUs (Intel Xeon).", "melt and quench of the insulator on the channel with PET-MAD, 10 runs (291 atoms): 993 to 1,577 s each on 16 vCPUs (AMD EPYC).", "r²SCAN relaxation of the stack in the DFT code, 10 runs (387 atoms): 249 to 673 s each on 16 vCPUs (Intel Xeon)."]}